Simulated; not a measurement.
{"formula": "Rb4Y3PuO8", "space_group": "R-3m", "property": "magnetic ordering temperature, exchange couplings and magnons", "method": {"name": "r²SCAN+U (U = 1 eV on Pu) fit to collinear orders' energies, with a classical Monte Carlo", "program": "The DFT code and UppASD 6.0.2", "known_error": "Our tests had too few crystals with such spins to give its error."}, "notes": ["These values belong to the calculated collinear order, which may well not be the real one, and another order would have others.", "The couplings are from the energies of collinear orders, with the relaxed crystal held. 6 runs were made, in cells of up to 32 atoms. The k-meshes have 18 to 25 points.", "The Curie–Weiss temperature is much rougher than an ordering temperature, and can have the wrong sign where couplings compete.", "With the same couplings, quantum spins S would have mean-field and Curie–Weiss temperatures (S + 1)/S times as large as these classical ones.", "With a U the couplings and magnons may still be too strong. Classical spins order too low, which can hide that in the temperature.", "The remaining notes are on the crystal's structure and ground state.", "With spin–orbit coupling a gap in r²SCAN+U is usually too narrow, so it needn't be nearer the real one than the gap without.", "r²SCAN+U can choose the wrong magnetic order, or give one to a crystal that really has none."], "caution": "Some of these results are doubtful; see the notes after them.", "values": {"curie_temperature_K": null}, "structure": {"cell": {"a": 7.041, "c": 19.526}, "sites": [["Rb", "3a", 0, 0, 0], ["Rb", "9e", 0.5, 0, 0], ["Y", "9d", 0.5, 0, 0.5], ["Pu", "3b", 0, 0, 0.5], ["O", "6c", 0, 0, 0.2255], ["O", "18h", 0.1625, 0.8375, 0.1077]], "relaxed_in": "r²SCAN+U (U = 1 eV on Pu)", "starting_structure": "a calculated one from the Alexandria database"}, "ground_state": {"method": "r²SCAN+U", "program": "dft", "energy_above_hull_meV_per_atom": 0, "magnetic_order": "ferromagnetic", "kind_of_order_is_decided_in_this_method": false}, "notes_on_the_results": {"notes": ["Because of the f moments of Pu, none of the figures below is given as a value.", "They are fitted to E = −Σ J e·e over pairs of unit vectors, so a positive J favours parallel spins. There are 2 couplings, out to 7.7 Å, which take in those of longer bonds. The fit misses the energies by 0.00 meV per spin, where those energies span 0.28 meV per spin. The spins are Pu 5.0 μB, by the orders' net moments. Spin–orbit coupling is left out, and the functional describes the f moments of Pu badly, so what follows may be far from the truth. One of the orders lies 0.26 meV per spin below the calculated order.", "The chief couplings in meV, each with the first atom's number of such neighbours: Pu–Pu −0.07 (6 at 7.04 Å), 0.00 (6 at 7.67 Å).", "All of one atom's couplings add up to: Pu −0.38 meV.", "Cooled in UppASD, the model ends in a spiral or canted state, 0.29 meV per spin below this order. In that state the Pu–Pu pairs at 7.04 Å that are parallel in this order have a mean cosine of −0.50, and the Pu–Pu pairs at 7.67 Å that are parallel in this order have a mean cosine of 0.00.", "In a classical Monte Carlo (UppASD) the cooled state orders at 0.24 K, against 0.77 K in mean field. That state isn't the collinear order that was calculated. In one direction its order has next to no stiffness, since its layers or chains are hardly coupled or since couplings cancel, and a lone layer or chain of such spins never quite orders. So the Monte Carlo's figure is only an estimate: the temperature at which the order spreads across the finite sample that was simulated, or across one of its layers. Whether and where the real crystal orders would depend on its anisotropy and on quantum fluctuations, which are left out. The Curie–Weiss temperature is −1.5 K for these classical spins.", "The remaining notes are on the crystal's structure and ground state.", "The ground state's moments on plutonium are the spins alone, without the orbital moments that spin–orbit coupling brings. The real moments on plutonium, and their order, may be quite different, or they may vanish.", "The magnetic order is undecided, since the lowest states are too close to rank with confidence. The spins lie 7.0 Å or more apart and hardly couple, so they would be paramagnetic at all but the lowest temperatures.", "The gap depends on the order: in r²SCAN+U and on the same k-points, another state, with opposed spins and no net moment, has a gap that is 0.12 eV wider."]}, "run_times": {"this_property": ["r²SCAN+U single point, 4 runs (32 atoms, spin-polarised): from 13 s to 43 s (both of those: 24 k-points) on 16 vCPUs, summing to 1.9 min.", "r²SCAN+U single point, 2 runs (32 atoms, 25 k-points, spin-polarised): 1.9 to 3.0 min each on 4 vCPUs (Intel Xeon).", "UppASD, classical Heisenberg Monte Carlo temperature scan with the model's ground state (1 spin and 6 couplings per cell, supercells of some thousands of spins): 21 s on 16 vCPUs (Intel Xeon).", "Together these used 55 vCPU-minutes."]}}